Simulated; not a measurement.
{"formula": "La2MgRhO6", "space_group": "P2_1/c", "property": "magnetic ground state among collinear orders", "method": {"name": "r²SCAN", "program": "dft", "known_error": "On insulators without a U in our tests, it told rightly whether a magnet has a net moment or is an antiferromagnet in 124 of 135, missed measured ordered moments by 0.4 μB on average, and gave an order to 9 of 22 that really have none."}, "notes": ["The moments are spins alone, and a site's is that within a sphere whose radius is about 0.4 of its atom's shortest bond. That holds only a third to three quarters of a 4d or 5d ion's spin.", "A label such as O2 counts that element's sites, in the structure's order."], "caution": "Some of these results are doubtful; see the notes after them.", "structure": {"cell": {"a": 5.583, "b": 5.621, "c": 9.595, "beta": 125.2}, "sites": [["La", "4e", 0.2393, 0.0388, 0.7487], ["Mg", "2a", 0, 0, 0], ["Rh", "2d", 0.5, 0, 0.5], ["O", "4e", 0.1673, 0.2113, 0.4549], ["O", "4e", 0.2531, 0.7176, 0.459], ["O", "4e", 0.3319, 0.0162, 0.2538]], "relaxed_in": "r²SCAN", "starting_structure": "a measured one from the Crystallography Open Database"}, "values": {"magnetic_order": "ferromagnetic", "kind_of_order_is_decided_in_this_method": false, "net_moment_μB_per_formula_unit": 1.0, "magnetisation_T": 0.095, "site_moments_μB": {"Rh": 0.51, "O2": 0.07, "O3": 0.08}, "list_of_orders": [{"order": "parallel spins", "energy_meV_per_magnetic_atom": 0}, {"order": "spins opposed in all of the Rh–Rh pairs at 5.56 Å, 1/3 at 5.58 Å and none at 5.62 Å", "energy_meV_per_magnetic_atom": 2.7}, {"order": "spins opposed in half of the Rh–Rh pairs at 5.56 Å, 1/3 at 5.58 Å and none at 5.62 Å", "energy_meV_per_magnetic_atom": 3.7}, {"order": "spins opposed in half of the Rh–Rh pairs at 5.56 Å, 2/3 at 5.58 Å and none at 5.62 Å", "energy_meV_per_magnetic_atom": 4.8}]}, "ground_state": {"method": "r²SCAN", "program": "dft", "energy_above_hull_meV_per_atom": 0}, "notes_on_the_results": {"notes": ["By their coarse meshes of k-points, the list's energies can be several meV off.", "The magnetic order is undecided, since the lowest states are too close to rank with confidence. One of them has opposed spins and no net moment, and the values are for another.", "This is the lowest state found from nine collinear starts. The list's distances and energies, per Rh, are from rougher runs with fewer k-points, on the structure relaxed from parallel spins. With the full k-points, and relaxed only where that promised a gain, the best other state lies 2.6 meV per Rh higher. The gap depends on the order: in r²SCAN and on the same k-points, another state, with opposed spins and no net moment, has a gap of 0.28 eV. The list leaves out further states, from +5.7 up.", "Without a U, the gap in r²SCAN of a compound with moments on an open d shell can be several times too narrow.", "The ground state leaves out spin–orbit coupling, which is strong on Rh, and can change or remove the moments, and with them the order and any gap."]}}